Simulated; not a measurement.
{"formula": "LiMnI4", "space_group": "P2/m", "property": "magnetic ground state among collinear orders", "method": {"name": "r²SCAN+U+rVV10 (U = 1.7 eV on Mn)", "program": "dft", "known_error": "On oxides and halides with a U in our tests, it told rightly whether a magnet has a net moment or is an antiferromagnet in 158 of 184, missed measured ordered moments by 0.3 μB on average, and gave an order to 10 of 11 that really have none. Its competing phases and elements may have used any of our builds. Put on one zero, their energies agreed within 0.13 meV per atom in nine of ten, but about one magnetic run in fifty ended in another state."}, "notes": ["The moments are spins alone, and a site's is that within a sphere whose radius is about 0.4 of its atom's shortest bond.", "A label such as I1 counts that element's sites, in the structure's order.", "The values with spin–orbit coupling rest on a further run, with no atom moved and the spins started along c. All the others leave it out.", "The polarisation is averaged over about 0.1 eV.", "Moments that are too large can reverse the polarisation's sign, as they do in iron."], "caution": "Some of these results are doubtful; see the notes after them.", "values": {"magnetic_order": "ferromagnetic", "kind_of_order_is_decided_in_this_method": true, "net_moment_μB_per_formula_unit": 4.0, "magnetisation_T": 0.24, "site_moments_μB": {"Mn": 4.38, "I1": -0.09, "I2": -0.12}, "spin_polarisation_at_fermi_level_percent": 93, "with_spin_orbit": {"sizes_of_spin_moments_μB": {"Mn": 4.4}, "net_spin_moment_μB_per_formula_unit": 4.24}, "without_it_on_the_same_k_points": {"sizes_of_spin_moments_μB": {"Mn": 4.37}, "net_spin_moment_μB_per_formula_unit": 4.01}, "list_of_orders": [{"order": "parallel spins", "energy_meV_per_magnetic_atom": 0}, {"order": "spins opposed in none of the Mn–Mn pairs at 4.12 Å, half at 6.94 Å and none at 7.04 Å", "energy_meV_per_magnetic_atom": 20}, {"order": "spins opposed in none of the Mn–Mn pairs at 4.12 Å, none at 6.94 Å and all at 7.04 Å", "energy_meV_per_magnetic_atom": 30}, {"order": "spins opposed in none of the Mn–Mn pairs at 4.12 Å, all at 6.94 Å and none at 7.04 Å", "energy_meV_per_magnetic_atom": 34}, {"order": "spins opposed in all of the Mn–Mn pairs at 4.12 Å, all at 6.94 Å and all at 7.04 Å", "energy_meV_per_magnetic_atom": 36}]}, "structure": {"cell": {"a": 7.057, "b": 4.11, "c": 6.933, "beta": 107.59}, "sites": [["Li", "1a", 0, 0, 0], ["Mn", "1e", 0.5, 0.5, 0], ["I", "2m", 0.2593, 0, 0.7478], ["I", "2n", 0.2552, 0.5, 0.244]], "relaxed_in": "r²SCAN+U+rVV10 (U = 1.7 eV on Mn)", "starting_structure": "a calculated one from the Alexandria database"}, "ground_state": {"method": "r²SCAN+U+rVV10", "program": "dft", "energy_above_hull_meV_per_atom": 74}, "notes_on_the_results": {"notes": ["By their coarse meshes of k-points, the list's energies can be several meV off.", "This is the lowest state found from 13 collinear starts. The list's distances and energies, per Mn, are from rougher runs with fewer k-points, on the structure relaxed from parallel spins. With the two compared states relaxed and with the full k-points, the best other state of short period (spins opposed in none of the pairs at 4.12 Å, none at 6.94 Å and all at 7.04 Å) lies 23 meV per Mn higher. An order that turns over less often, as with two layers up and two down, or unevenly, as with one spin in four, lies closer to parallel spins, at +14.8 meV per Mn with the full k-points, but isn't counted as the best other state. The list leaves out further states, from +49 up.", "The electrons with a U may settle in several states, and this is the lowest that a search found in this cell.", "The minority spin has a gap of 2.73 eV, with the Fermi level within 0.05 eV of its lower edge.", "The crystal comes out as a metal with its U, which suits insulators: a U favours moments, and an order of charges or orbitals that would open a gap can be missed.", "Spin–orbit coupling takes the ground state's density of states at the Fermi level from 0.49 to 0.60 per eV per atom."]}}